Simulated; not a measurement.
{"material": "amorphous Al₀.₅B₀.₅O₀.₃₃N₀.₇₈ on 4H-SiC", "family": "amorphous insulators on GaN and silicon carbide", "design": {"channel": "4H-SiC", "host": "B", "guest": "Al", "share": 0.5, "nitrogen": 0.7}, "what": "one cell of amorphous Al₀.₅B₀.₅O₀.₃₃N₀.₇₈", "formula": "Al33B33N52O21", "method": "Quenched from the melt with the learned potential PET-MAD, which also gave the vibrations, and relaxed with its cell in r²SCAN (our DFT code). The gap with vibrations is from one snapshot, so its difference from the gap at rest is noisy. A gap is at Γ. It passes over one filled level for every 20 anions, and up to as many empty ones that are spread over fewer than ten atoms. The optical permittivity is from r²SCAN in VASP.", "check_against_measurements": {"summary": "Barriers for holes were compared with 18 photoemission values from three groups, mostly of simple oxides on GaN. A change of insulator within one group's values was 0.63 eV off, against 1.03 eV for predicting no change, but among the metal oxides alone it was hardly better than predicting no change. Barriers for electrons failed the same check (1.6 eV off, no better than no change), and oxynitrides, the interface's own dipole and the other properties are unchecked.", "properties": {"barrier for holes": {"bar": "missed, with an error in a change of 0.63 eV, where 0.5 was allowed and predicting no change gives 1.03", "least_change_taken_as_resolved": "0.65 eV"}}, "failed": {"barrier for electrons": "an error in a change of 1.63 eV, against a bar of 0.50 and 1.60 for predicting no change"}}, "known_limit": "Against 12 measured cases on GaN and SiC, ten of this method's conduction edges were within about 0.8 eV, as often high as low. MgO's was about 3 eV too low, and that of an oxide of Al and Ti 1.5 eV too high. So a change in the barrier for electrons between insulators was no better than predicting none.", "caveats": ["By our own rule, a cell is partly crystallised if its cations' strongest Bragg peak is over half a perfect crystal's. Glassy ones have 0.15 to 0.4 of it, and some lie between.", "The hybrid's gaps of these glasses can miss those of real films by about 2 eV either way. Silica's is 9.9 eV against a measured 8.9 (Afanas'ev and Stesmans, 2000), and MgO's barriers on GaN are 2.3 eV for holes and 0.1 for electrons, against a measured 1.2 and 2.8 (Supardan and colleagues, 2019)."], "quench_ps": 14.1, "partly_crystallised": false, "density_g_cm3": 2.546, "optical_permittivity_zz": 3.552, "gap_ev": {"r2scan": 3.362, "hse06": 4.237, "dielectric_dependent_pbe0": 5.246, "dielectric_dependent_pbe0_with_vibrations": 4.927}, "cations": {"Al": {"anions_around": 4.273, "median_bond_angstrom": 1.868}, "B": {"anions_around": 2.939, "median_bond_angstrom": 1.451}}, "largest_force_left_ev_angstrom": 0.019, "structure_from_learned_potential": {"lattice_angstrom": [[11.541, 0.0, 0.0], [0.0, 11.541, 0.0], [0.0, 0.0, 11.541]], "sites_fractional": [["N", 0.7294, 0.0502, 0.824], ["Al", 0.1835, 0.3369, 0.7669], ["Al", 0.7189, 0.0885, 0.1694], ["Al", 0.0969, 0.5853, 0.8604], ["N", 0.2822, 0.0555, 0.711], ["O", 0.0455, 0.3335, 0.6853], ["Al", 0.5651, 0.0975, 0.596], ["Al", 0.7312, 0.3304, 0.2847], ["N", 0.0168, 0.4191, 0.4036], ["B", 0.3527, 0.1271, 0.0509], ["N", 0.017, 0.074, 0.3868], ["N", 0.6835, 0.1891, 0.0488], ["B", 0.2245, 0.2303, 0.9783], ["Al", 0.4849, 0.8207, 0.9263], ["N", 0.1301, 0.6759, 0.3374], ["B", 0.2829, 0.4567, 0.4723], ["N", 0.4737, 0.1585, 0.1008], ["B", 0.1543, 0.1599, 0.1809], ["O", 0.3739, 0.7248, 0.9828], ["Al", 0.6832, 0.8495, 0.1296], ["O", 0.8476, 0.6036, 0.1163], ["N", 0.951, 0.941, 0.948], ["N", 0.3467, 0.9915, 0.057], ["Al", 0.1996, 0.9463, 0.0836], ["N", 0.0714, 0.661, 0.001], ["B", 0.6773, 0.7193, 0.8036], ["N", 0.8664, 0.6177, 0.3361], ["Al", 0.722, 0.424, 0.6333], ["B", 0.0107, 0.9674, 0.4499], ["Al", 0.5758, 0.7138, 0.314], ["B", 0.776, 0.2432, 0.5661], ["B", 0.6775, 0.1348, 0.3995], ["N", 0.4189, 0.1161, 0.5235], ["N", 0.7213, 0.6191, 0.8714], ["N", 0.0608, 0.8924, 0.7608], ["N", 0.1128, 0.2304, 0.2753], ["O", 0.0592, 0.4707, 0.1847], ["N", 0.6492, 0.1942, 0.2916], ["N", 0.4053, 0.0754, 0.301], ["B", 0.9947, 0.6356, 0.6128], ["Al", 0.7675, 0.8807, 0.6424], ["O", 0.112, 0.043, 0.1703], ["O", 0.5683, 0.7792, 0.0458], ["B", 0.3661, 0.4065, 0.3434], ["B", 0.8735, 0.9222, 0.0456], ["B", 0.8119, 0.0912, 0.7329], ["N", 0.6308, 0.9446, 0.5754], ["Al", 0.1156, 0.5173, 0.3181], ["Al", 0.4568, 0.643, 0.0875], ["N", 0.2882, 0.7328, 0.4673], ["O", 0.201, 0.4462, 0.5523], ["B", 0.3381, 0.7972, 0.5604], ["Al", 0.7204, 0.6664, 0.0312], ["N", 0.3197, 0.2835, 0.6939], ["O", 0.0207, 0.4601, 0.9454], ["N", 0.8811, 0.6095, 0.566], ["Al", 0.0801, 0.3507, 0.5337], ["Al", 0.8471, 0.6242, 0.7385], ["Al", 0.4875, 0.2102, 0.2541], ["N", 0.3846, 0.8739, 0.7975], ["Al", 0.9896, 0.5476, 0.0722], ["B", 0.7423, 0.4935, 0.87], ["Al", 0.8184, 0.908, 0.8597], ["O", 0.4387, 0.7001, 0.2323], ["Al", 0.9951, 0.3415, 0.2539], ["O", 0.1532, 0.2104, 0.4916], ["N", 0.1315, 0.8131, 0.1549], ["N", 0.0058, 0.6346, 0.7378], ["Al", 0.4144, 0.4031, 0.6369], ["N", 0.8027, 0.4579, 0.762], ["N", 0.8765, 0.988, 0.704], ["Al", 0.8975, 0.7359, 0.4423], ["O", 0.5105, 0.6109, 0.4133], ["N", 0.4208, 0.3531, 0.2528], ["Al", 0.8035, 0.2947, 0.0263], ["Al", 0.4577, 0.0084, 0.1641], ["O", 0.2066, 0.4821, 0.803], ["B", 0.3066, 0.9394, 0.7166], ["O", 0.259, 0.8582, 0.6302], ["Al", 0.2748, 0.7819, 0.8839], ["N", 0.7997, 0.8453, 0.4949], ["N", 0.8111, 0.3593, 0.5206], ["N", 0.6792, 0.1793, 0.516], ["B", 0.6256, 0.0974, 0.8071], ["N", 0.1419, 0.2859, 0.9112], ["N", 0.3973, 0.4005, 0.4714], ["N", 0.5548, 0.8527, 0.393], ["N", 0.8191, 0.2062, 0.6797], ["Al", 0.9, 0.3158, 0.7651], ["B", 0.1651, 0.7081, 0.4582], ["Al", 0.3654, 0.6443, 0.3576], ["O", 0.9878, 0.8766, 0.3703], ["N", 0.2383, 0.1897, 0.0937], ["O", 0.3351, 0.1864, 0.9309], ["O", 0.6574, 0.442, 0.3497], ["B", 0.8091, 0.644, 0.2311], ["Al", 0.2764, 0.1602, 0.5898], ["N", 0.7774, 0.778, 0.7559], ["N", 0.6036, 0.9627, 0.2008], ["B", 0.4097, 0.0866, 0.4132], ["B", 0.4751, 0.8131, 0.7236], ["B", 0.4406, 0.409, 0.1395], ["B", 0.5693, 0.2344, 0.0604], ["N", 0.4597, 0.812, 0.5951], ["O", 0.3762, 0.537, 0.6979], ["B", 0.6143, 0.9414, 0.3248], ["B", 0.5466, 0.8634, 0.5197], ["B", 0.0936, 0.1683, 0.3843], ["B", 0.0268, 0.3347, 0.9343], ["N", 0.7199, 0.4222, 0.9666], ["N", 0.7018, 0.0123, 0.3809], ["B", 0.1296, 0.749, 0.2495], ["N", 0.1522, 0.8598, 0.9534], ["B", 0.7211, 0.9338, 0.4754], ["N", 0.5316, 0.1365, 0.754], ["B", 0.6168, 0.4498, 0.0296], ["B", 0.0489, 0.9022, 0.8857], ["N", 0.7041, 0.7145, 0.2158], ["Al", 0.3766, 0.159, 0.7866], ["Al", 0.1273, 0.7639, 0.6917], ["B", 0.9931, 0.951, 0.6765], ["N", 0.5626, 0.7663, 0.7971], ["N", 0.7811, 0.8396, 0.0082], ["B", 0.1091, 0.7679, 0.036], ["N", 0.5388, 0.361, 0.0701], ["N", 0.8541, 0.988, 0.1543], ["Al", 0.8778, 0.4947, 0.4463], ["O", 0.5729, 0.4351, 0.6029], ["Al", 0.5497, 0.468, 0.4483], ["N", 0.9215, 0.2756, 0.9187], ["Al", 0.9793, 0.9936, 0.2509], ["N", 0.2763, 0.5002, 0.3516], ["N", 0.8536, 0.321, 0.1877], ["N", 0.2269, 0.6769, 0.783], ["O", 0.3868, 0.5082, 0.1112], ["O", 0.034, 0.9519, 0.5636], ["N", 0.0806, 0.7042, 0.5474], ["O", 0.5947, 0.5663, 0.056], ["B", 0.2793, 0.5668, 0.7557]]}, "structure_after_r2scan": {"lattice_angstrom": [[11.032, 0.149, 0.103], [0.149, 11.673, -0.06], [0.103, -0.06, 11.712]], "sites_fractional": [["N", 0.7196, 0.0391, 0.8433], ["Al", 0.1878, 0.3414, 0.759], ["Al", 0.7231, 0.0902, 0.1713], ["Al", 0.0938, 0.584, 0.8485], ["N", 0.2639, 0.0628, 0.701], ["O", 0.0435, 0.3288, 0.694], ["Al", 0.5673, 0.0951, 0.594], ["Al", 0.7431, 0.3263, 0.2838], ["N", 0.007, 0.4247, 0.388], ["B", 0.3592, 0.1194, 0.0401], ["N", 0.0088, 0.0832, 0.3863], ["N", 0.6864, 0.1941, 0.0582], ["B", 0.2271, 0.2224, 0.9705], ["Al", 0.463, 0.8463, 0.9486], ["N", 0.1522, 0.6795, 0.3299], ["B", 0.2727, 0.4513, 0.4815], ["N", 0.4712, 0.1592, 0.1035], ["B", 0.1591, 0.1485, 0.1793], ["O", 0.3609, 0.7265, 0.981], ["Al", 0.6777, 0.8504, 0.1318], ["O", 0.8501, 0.6071, 0.1149], ["N", 0.9477, 0.9478, 0.9428], ["N", 0.3691, 0.9755, 0.0453], ["Al", 0.2088, 0.9388, 0.0756], ["N", 0.0701, 0.663, 0.9869], ["B", 0.6647, 0.7236, 0.8171], ["N", 0.8904, 0.6444, 0.3236], ["Al", 0.7679, 0.4447, 0.6184], ["B", 0.0121, 0.9814, 0.452], ["Al", 0.5664, 0.7207, 0.3129], ["B", 0.7893, 0.2273, 0.5867], ["B", 0.6881, 0.1335, 0.4069], ["N", 0.4184, 0.1139, 0.518], ["N", 0.7114, 0.6206, 0.8817], ["N", 0.0626, 0.8889, 0.7563], ["N", 0.1178, 0.2246, 0.2689], ["O", 0.0713, 0.475, 0.1753], ["N", 0.656, 0.1948, 0.3006], ["N", 0.3928, 0.0828, 0.2987], ["B", 0.9726, 0.6211, 0.6029], ["Al", 0.7652, 0.8706, 0.6467], ["O", 0.13, 0.0283, 0.1821], ["O", 0.5578, 0.7814, 0.0547], ["B", 0.3714, 0.4078, 0.3547], ["B", 0.8747, 0.9268, 0.0445], ["B", 0.8045, 0.0804, 0.75], ["N", 0.6311, 0.9425, 0.5786], ["Al", 0.1114, 0.5225, 0.3128], ["Al", 0.4414, 0.6483, 0.0906], ["N", 0.288, 0.7213, 0.4798], ["O", 0.1818, 0.4378, 0.5541], ["B", 0.3362, 0.7934, 0.5662], ["Al", 0.7105, 0.6658, 0.039], ["N", 0.3285, 0.2832, 0.6877], ["O", 0.0199, 0.463, 0.9379], ["N", 0.8627, 0.5712, 0.5627], ["Al", 0.032, 0.3514, 0.536], ["Al", 0.8384, 0.6201, 0.7607], ["Al", 0.4858, 0.2107, 0.2559], ["N", 0.3649, 0.885, 0.794], ["Al", 0.997, 0.549, 0.0648], ["B", 0.7359, 0.4924, 0.8748], ["Al", 0.8116, 0.9008, 0.8641], ["O", 0.4237, 0.7066, 0.2357], ["Al", 0.0069, 0.3456, 0.2439], ["O", 0.1438, 0.2163, 0.4861], ["N", 0.1392, 0.8037, 0.1439], ["N", 0.9988, 0.6329, 0.7237], ["Al", 0.4356, 0.3973, 0.6352], ["N", 0.8029, 0.4581, 0.7706], ["N", 0.8678, 0.9781, 0.7104], ["Al", 0.9253, 0.7614, 0.425], ["O", 0.514, 0.6045, 0.3992], ["N", 0.4308, 0.3585, 0.2608], ["Al", 0.8065, 0.2974, 0.0278], ["Al", 0.4572, 0.0122, 0.1694], ["O", 0.2121, 0.4841, 0.7977], ["B", 0.2848, 0.9459, 0.7099], ["O", 0.2481, 0.8628, 0.6211], ["Al", 0.2704, 0.7757, 0.8682], ["N", 0.8103, 0.8434, 0.5007], ["N", 0.8558, 0.3275, 0.5478], ["N", 0.6907, 0.1759, 0.5224], ["B", 0.6175, 0.0874, 0.8086], ["N", 0.1553, 0.2937, 0.9071], ["N", 0.404, 0.4024, 0.4778], ["N", 0.5528, 0.8554, 0.398], ["N", 0.8108, 0.192, 0.7039], ["Al", 0.8959, 0.3082, 0.7712], ["B", 0.1628, 0.7061, 0.4565], ["Al", 0.353, 0.6375, 0.3558], ["O", 0.0043, 0.8872, 0.3694], ["N", 0.2319, 0.169, 0.0791], ["O", 0.3443, 0.1736, 0.925], ["O", 0.7095, 0.4488, 0.3731], ["B", 0.8173, 0.6579, 0.2258], ["Al", 0.2686, 0.1677, 0.5837], ["N", 0.7696, 0.7709, 0.7607], ["N", 0.6068, 0.9671, 0.2107], ["B", 0.4042, 0.0867, 0.41], ["B", 0.467, 0.8243, 0.7328], ["B", 0.4326, 0.414, 0.1471], ["B", 0.5666, 0.2383, 0.0637], ["N", 0.4609, 0.8093, 0.6032], ["O", 0.3907, 0.5311, 0.6929], ["B", 0.6171, 0.9433, 0.3325], ["B", 0.545, 0.8629, 0.5251], ["B", 0.0911, 0.1737, 0.3818], ["B", 0.0326, 0.338, 0.9306], ["N", 0.7157, 0.4229, 0.9703], ["N", 0.7072, 0.0101, 0.3892], ["B", 0.1436, 0.7467, 0.2397], ["N", 0.1517, 0.8598, 0.9486], ["B", 0.7276, 0.933, 0.4825], ["N", 0.5286, 0.1286, 0.7462], ["B", 0.6075, 0.4512, 0.0325], ["B", 0.0477, 0.9041, 0.8803], ["N", 0.7014, 0.718, 0.2158], ["Al", 0.3693, 0.1549, 0.7769], ["Al", 0.1148, 0.7568, 0.6791], ["B", 0.9912, 0.9517, 0.6762], ["N", 0.5496, 0.7823, 0.8161], ["N", 0.7818, 0.8407, 0.0131], ["B", 0.1105, 0.7665, 0.0257], ["N", 0.5266, 0.3636, 0.0683], ["N", 0.862, 0.9915, 0.1542], ["Al", 0.8662, 0.5144, 0.4109], ["O", 0.6023, 0.4391, 0.5948], ["Al", 0.5661, 0.4731, 0.4518], ["N", 0.9281, 0.2747, 0.9218], ["Al", 0.9858, 0.9972, 0.2533], ["N", 0.271, 0.4927, 0.3614], ["N", 0.8612, 0.326, 0.1799], ["N", 0.2282, 0.6749, 0.7634], ["O", 0.3724, 0.5139, 0.1268], ["O", 0.0321, 0.9647, 0.5638], ["N", 0.0542, 0.704, 0.53], ["O", 0.5845, 0.5668, 0.0646], ["B", 0.2865, 0.5643, 0.7451]]}, "run_times": ["r²SCAN and HSE06 on the channel's crystal in our DFT code (8 atoms): 8 s on 16 vCPUs (Intel Xeon).", "melt, quench and vibrations of the glass with PET-MAD, 6 runs (139 atoms): 1,760 to 4,435 s each on 4 vCPUs (AMD EPYC, Intel Xeon).", "r²SCAN relaxation of the glass in our DFT code, 6 runs (139 atoms): 171 to 433 s each on 16 vCPUs (AMD EPYC, Intel Xeon).", "levels of the glass in our DFT code, once with HSE06 and twice with dielectric-dependent PBE0, 6 runs (139 atoms): 123 to 656 s each on 16 vCPUs (AMD EPYC, Intel Xeon).", "melt and quench of the insulator on the channel with PET-MAD, 10 runs (312 atoms): 1,480 to 2,360 s each on 16 vCPUs (AMD EPYC).", "r²SCAN relaxation of the stack in our DFT code, 10 runs (408 atoms): 202 to 533 s each on 16 vCPUs (AMD EPYC, Intel Xeon)."]}